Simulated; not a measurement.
{"formula": "Sr2MgAg3", "space_group": "Cm", "property": "orbital make-up of the electronic states", "method": {"name": "r²SCAN, with Löwdin's projections of the states", "program": "our DFT code", "known_error": "In our tests on 61 crystals, our DFT code and VASP agreed within 0.05 eV on a centre and 1 point on a share nine times in ten, but another choice of orbitals often changes a share by 10 to 60% of itself, and typically moves a centre by 0.1 eV, or by 0.3 for an early metal's d and 0.7 for a metal's p."}, "notes": ["Our DFT code projects the states on free atoms' orbitals, made orthogonal by Löwdin's method, and our own script averages over energy, so counts and shares are approximate.", "A shell's centre is the mean energy of the middle 80% of its filled states, over all its element's atoms, and its marks are the means around their 10% and 90% points. Its count includes its share of the bonds, so a formally empty shell has one too.", "Energies are from the Fermi level, and states are counted down to −12 eV. A shell may have gaps between its marks, so its centre is a mean and needn't be a level. Weight in a distant band can pull a mark far out, and the centre too.", "Densities of states are of both spins, and are converged to about 5%, except beside narrow peaks and in dips. Those at the Fermi level are averaged over about 0.1 eV, so beside a steep edge they take in its tail.", "The empty d shell of Sr is projected on for the shares, and not for the counts.", "The d shell of Sr is wide enough to take in part of the neighbours' states, so its weight at the Fermi level can be too high."], "caution": "Some of these results are doubtful; see the notes after them.", "values": {"filled_shells": {"Ag 4d": {"electrons_per_atom": 9.9, "centre_eV": -5.0, "lower_mark_eV": -5.6, "upper_mark_eV": -4.3}}, "states_at_the_fermi_level_per_eV_per_atom": 0.49, "mean_states_per_eV_per_atom_in_ranges_from_the_fermi_level": {"−1.5 to 0 eV": 0.36, "−0.3 to 0 eV": 0.42, "0 to 0.3 eV": 0.59, "0 to 1.5 eV": 0.64}, "shares_at_the_fermi_level_percent": {"Sr 4d": 43, "Ag 4d": 3, "the rest": 54}, "states_at_the_fermi_level_per_eV_per_atom_of_its_element": {"Sr 4d": 0.64, "Ag 4d": 0.028}}, "structure": {"cell": {"a": 11.306, "b": 4.806, "c": 7.89, "beta": 131.73}, "sites": [["Sr", "2a", 0, 0, 0], ["Sr", "2a", 0.1066, 0, 0.6122], ["Mg", "2a", 0.3859, 0, 0.2152], ["Ag", "2a", 0.3931, 0, 0.5931], ["Ag", "2a", 0.7116, 0, 0.4013], ["Ag", "2a", 0.715, 0, 0.0209]], "relaxed_in": "r²SCAN", "starting_structure": "a calculated one from the Alexandria database"}, "ground_state": {"method": "r²SCAN", "program": "our DFT code", "energy_above_hull_meV_per_atom": 34, "magnetic_order": "none"}, "notes_on_the_results": {"notes": ["Within 1.5 eV of the Fermi level the density of states, per eV and atom and averaged over about 0.1 eV, is highest (0.71) at +0.80 eV. Within 1.5 eV of the Fermi level it is lowest (0.28) at the lower end of that range.", "The rest of the states lies in shells that aren't named, such as most elements' outer s, or in no orbital, as between the atoms. At the Fermi level it is so large that the named shells are a poor description. Most metals' empty p shells aren't projected on, so their neighbours' counts and shares take in part of that weight."]}, "run_times": {"this_property": ["Our DFT code, r²SCAN single point with density of states, 2 runs (6 atoms, 9×9×9 k-mesh, 16×16×16 k-mesh for the density of states): 91 to 94 s each on 16 vCPUs (AMD EPYC).", "Of these, the runs added for the analysis of the shells (methods run: r²SCAN) used 24 vCPU-minutes.", "Of these, the runs added for the analysis of the Fermi level (methods run: r²SCAN) used 25 vCPU-minutes.", "A calculation may also rest on runs that weren't added for it."]}}